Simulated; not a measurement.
{"formula": "K3Zn(NO3)Cl4", "space_group": "Pnma", "property": "electric field gradients and quadrupole couplings", "method": {"name": "r²SCAN", "program": "dft", "known_error": "In our tests on 74 crystals, 83 quadrupole couplings of various elements lay typically 10% from the measured ones, and within 25% four times in five, though small ones can be far off."}, "notes": ["The gradients are for atoms at rest. Vzz is the tensor's principal value of largest size. A coupling is the size of eQVzz/h, for the isotope's tabulated quadrupole moment Q (Stone, IAEA, INDC(NDS)-0833, 2021). A site's number counts its element's sites in the structure's order.", "The remaining notes are on the crystal's structure and ground state.", "The gap in r²SCAN is typically 20 to 30% too narrow, by our tests."], "caution": "Some of these results are doubtful; see the notes after them.", "values": {"sites": {"K1": {"Vzz_1e21_V_per_m2": -0.94, "asymmetry": 0.6, "isotope": "39K", "quadrupole_coupling_size_MHz": 1.38, "highest_NQR_line_MHz": 0.729}, "K2": {"Vzz_1e21_V_per_m2": -1.17, "asymmetry": 0.83, "isotope": "39K", "quadrupole_coupling_size_MHz": 1.71, "highest_NQR_line_MHz": 0.95}, "Zn": {"Vzz_1e21_V_per_m2": 0.98, "asymmetry": 0.09, "isotope": "67Zn", "quadrupole_coupling_size_MHz": 2.9, "highest_NQR_line_MHz": 0.869}, "N": {"Vzz_1e21_V_per_m2": -0.12, "asymmetry": 0.17, "isotope": "14N", "quadrupole_coupling_size_MHz": 0.059, "highest_NQR_line_MHz": 0.047}, "Cl1": {"Vzz_1e21_V_per_m2": 9.43, "asymmetry": 0.12, "Vzz_axis": "towards a neighbouring Zn", "isotope": "35Cl", "quadrupole_coupling_size_MHz": 18.6, "highest_NQR_line_MHz": 9.34}, "Cl2": {"Vzz_1e21_V_per_m2": 9.82, "asymmetry": 0.03, "Vzz_axis": "towards a neighbouring Zn", "isotope": "35Cl", "quadrupole_coupling_size_MHz": 19.4, "highest_NQR_line_MHz": 9.7}, "Cl3": {"Vzz_1e21_V_per_m2": 10.5, "asymmetry": 0.11, "Vzz_axis": "towards a neighbouring Zn", "isotope": "35Cl", "quadrupole_coupling_size_MHz": 20.7, "highest_NQR_line_MHz": 10.4}, "O1": {"Vzz_1e21_V_per_m2": 21.7, "asymmetry": 0.83, "isotope": "17O", "quadrupole_coupling_size_MHz": 13.4, "highest_NQR_line_MHz": 3.65}, "O2": {"Vzz_1e21_V_per_m2": 21.5, "asymmetry": 0.87, "isotope": "17O", "quadrupole_coupling_size_MHz": 13.3, "highest_NQR_line_MHz": 3.6}}}, "structure": {"cell": {"a": 9.248, "b": 9.672, "c": 12.004}, "sites": [["K", "4c", 0.0768, 0.25, 0.0393], ["K", "8d", 0.1252, 0.5057, 0.317], ["Zn", "4c", 0.178, 0.25, 0.5913], ["N", "4c", 0.342, 0.25, 0.2696], ["Cl", "4c", 0.124, 0.25, 0.7767], ["Cl", "4c", 0.4652, 0.25, 0.0022], ["Cl", "8d", 0.193, 0.5588, 0.0501], ["O", "4c", 0.2117, 0.25, 0.2401], ["O", "8d", 0.0947, 0.6376, 0.786]], "relaxed_in": "r²SCAN", "starting_structure": "a measured one from the Crystallography Open Database"}, "ground_state": {"method": "r²SCAN", "program": "dft", "energy_above_hull_meV_per_atom": 0, "magnetic_order": "none"}, "notes_on_the_results": {"notes": ["By Löwdin's projections, Cl1's p orbital along the axis of Vzz holds 1.83 electrons, and the two across it 1.95 each on average; Cl2's p orbital along the axis of Vzz holds 1.82 electrons, and the two across it 1.95 each on average; Cl3's p orbital along the axis of Vzz holds 1.82 electrons, and the two across it 1.95 each on average. These counts move charge from anions to cations, so they compare only between sites with like neighbours, and to about 0.03 electron. In our tests an imbalance of under 0.2 electron followed the gradient poorly.", "Where the asymmetry is near 1, Vzz's sign and axis say little."]}, "run_times": {"this_property": ["r²SCAN single point with electric field gradients (48 atoms, 36 k-points): 20 s on 16 vCPUs (AMD EPYC).", "r²SCAN single point (48 atoms, 36 k-points): 40 s on 16 vCPUs (AMD EPYC).", "Together these used 16 vCPU-minutes."]}}